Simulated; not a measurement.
{"formula": "AmSe2I2", "space_group": "P-1", "property": "one free layer's structure and bands, and the energy to peel it off the crystal", "method": {"name": "r²SCAN+rVV10", "program": "dft", "known_error": "Layers with moments or a Hubbard U are all but untested against measurement, and in our tests of r²SCAN+rVV10 on others its exfoliation energies lay within the wide scatter of measurements for three crystals and 35% under the one measurement for a fourth, and of gapless layers only graphene has been compared, whose work function it put 0.3 eV too low."}, "notes": ["The layer's values leave out spin–orbit coupling.", "The free layer keeps the order of spins that it has within the crystal, though the crystal as a whole is antiferromagnetic, and no other was tried.", "Without a Hubbard U, r²SCAN can turn an insulating oxide or halide with moments into a metal, so the real layer may have a gap.", "With f moments and little or no gap, the free layer can settle with other f orbitals filled than the crystal has, which isn't checked directly, and which probably made an exfoliation energy about 75% too large in one test.", "The shortest contact between the crystal's layers is Se–I.", "The layer was relaxed with about 14 Å of vacuum between its images, keeping its symmetry, and wasn't tested for distortions or unstable vibrations. Its cell is converged to about 0.3% by its stress, with any steps made between relaxations in fixed cells.", "The space group and the ground state are the bulk crystal's, as are the sizes of the errors in the later notes, though their warnings about the method hold for the layer too.", "The remaining notes are on the crystal's structure and ground state.", "Nearly all the compounds of Am from which the hull is built are copies of like elements' compounds, so a missing competing phase is likelier than usual.", "A partly filled 5f shell has several states in r²SCAN, and a calculation can end in one that is up to 0.1 eV per atom above the lowest, with another gap and another ranking of the magnetic orders. In our tests against measurement, r²SCAN bound trivalent americium too weakly, by about 0.8 eV for each Am atom, and tetravalent by 0.4. So it can make americium divalent where it really isn't.", "The ground state's moments on americium are the spins alone, without the orbital moments that spin–orbit coupling brings. In trivalent americium, the usual kind, the orbital moment cancels the spin, so americium may really have no moment.", "r²SCAN+rVV10 can give a metal moments that are too large, or that the real one lacks, and can choose the wrong order."], "caution": "Some of these results are doubtful; see the notes after them.", "values": {"exfoliation_energy_meV_per_Å2": 14.5, "exfoliation_energy_meV_per_atom": 73, "layer_band_gap_eV": 0.0, "layer_states_at_fermi_level_per_eV_per_atom": 0.21, "layer_band_overlap_eV": 0.05, "layer_gap_of_one_spin_eV": 2.83, "layer_work_function_eV": 5.95, "layer_magnetic_order": "ferromagnetic", "layer_net_moment_μB_per_formula_unit": 5.0, "layer_thickness_between_outermost_nuclei_Å": 4.44, "layer_strain_when_freed_percent": {"least": -1.0, "greatest": 0.9}, "layer_spacing_in_the_crystal_Å": 6.98, "shortest_contact_between_layers_Å": 3.67}, "structure": {"free_layer": {"layer_group_in_its_standard_setting": "c2/m11", "cell": {"a": 7.619, "b": 7.61, "gamma": 120.04}, "columns": ["element", "x", "y", "height_Å", "moment_within_its_sphere_μB"], "atoms": [["Am", 0.1513, 0.3026, 0.0, 5.95], ["Am", 0.8487, 0.6974, 0.0, 5.95], ["Se", 0.0331, 0.0, -2.219, -0.22], ["Se", 0.2703, 0.0, -0.832, -0.23], ["Se", 0.7297, 0.0, 0.832, -0.23], ["Se", 0.9668, 0.0, 2.219, -0.22], ["I", 0.491, 0.6274, -1.879, -0.13], ["I", 0.8636, 0.3726, -1.879, -0.13], ["I", 0.1364, 0.6274, 1.879, -0.13], ["I", 0.509, 0.3726, 1.879, -0.13]], "relaxed_in": "r²SCAN+rVV10"}, "bulk_crystal": {"cell": {"a": 7.629, "b": 7.665, "c": 7.968, "alpha": 86.82, "beta": 63.88, "gamma": 59.16}, "sites": [["Am", "2i", 0.1515, 0.1479, -0.0027], ["Se", "2i", 0.15, 0.956, 0.6791], ["Se", "2i", 0.2039, 0.7556, 0.1192], ["I", "2i", 0.2971, 0.4247, 0.7371], ["I", "2i", 0.3295, 0.2067, 0.2663]], "relaxed_in": "r²SCAN+rVV10", "starting_structure": "a guess, made by putting other elements into another crystal's structure, with its cell estimated from like compounds, by learned potentials and a fit to DFT's volumes"}}, "ground_state": {"method": "r²SCAN+rVV10", "program": "dft", "energy_above_hull_meV_per_atom": 66, "magnetic_order": "antiferromagnetic"}, "notes_on_the_results": {"notes": ["The layer's bands overlap only slightly, and the method makes gaps too narrow, so the real layer may have one.", "The layer is a half-metal, whose Fermi level lies in the gap of one spin.", "The remaining notes are on the crystal's structure and ground state.", "r²SCAN puts the filled 5f levels of americium too high and the empty ones too low, which can close a gap. Such salts are usually insulators, so the real crystal may well have a gap."]}, "run_times": {"this_property": ["r²SCAN+rVV10 single point, 8 runs (20 atoms, 320 k-points, spin-polarised): 8.9 to 39 min each on 32 vCPUs, summing to 2.9 h.", "r²SCAN+rVV10 single point, 2 runs (10 atoms, 64 k-points, spin-polarised, cell with vacuum): 99 s to 1.7 min each on 16 vCPUs.", "r²SCAN+rVV10 relaxation in a fixed cell, 5 runs (10 atoms, 64 k-points, spin-polarised, cell with vacuum): from 2.2 min to 7.6 min (both of those: 3 steps) on 16 vCPUs, summing to 22 min.", "r²SCAN+rVV10 single point with band energies, 4 runs (10 atoms, 64 k-points, spin-polarised, cell with vacuum): from 61 s (bands at 54 k-points) to 91 s (bands at 96 k-points) on 16 vCPUs (AMD EPYC), summing to 4.8 min.", "Together these used 100 vCPU-hours."]}}